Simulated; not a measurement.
{"formula": "Ba3Sb2P", "space_group": "P-62m", "property": "Seebeck coefficient against doping and temperature", "of": {"carriers": "electrons"}, "method": {"name": "Boltzmann equation at a constant relaxation time, on r²SCAN's bands with spin–orbit coupling and without rVV10", "program": "The DFT code and BoltzTraP2 26.3.1", "known_error": "In our tests on 18 doped crystals with gaps under 1 eV in r²SCAN, it missed 76 measured coefficients by 24 μV/K in the median, and nine in ten by under 100."}, "notes": ["BoltzTraP2 interpolated the bands from 219 k-points that symmetry leaves distinct, and misses further points near the edges by about 1 meV.", "The undoped values hang on the gap, and the coefficient above all on the assumption that electrons and holes have the same relaxation time. At 300 K they hold only for a perfect crystal, since a real one's defects can outnumber so few carriers.", "Each mass is that of one parabolic band with as many electrons and the same conductivity or Seebeck coefficient. Those are of the electrons alone, and count the undoped crystal's own among them.", "While one sign of carrier conducts, the coefficient depends on how the relaxation time changes with energy, and not on its length. The second set of values has scattering in proportion to the density of states, which in doped crystals missed measurements by more, nearly always falling short, and sometimes had the wrong sign.", "Doping only moves the Fermi level in the static crystal's bands, which is crude at 10²¹ per cm³. Phonon drag and polarons are left out, and whether the crystal can be so doped or so heated isn't calculated.", "The remaining notes are on the crystal's structure and ground state.", "Without spin–orbit coupling, a narrow gap in r²SCAN+rVV10 of a compound of Sb, Te, Hg or Tl can be too wide as well as too narrow.", "With spin–orbit coupling a gap in r²SCAN+rVV10 is usually too narrow, so it needn't be nearer the real one than the gap without."], "caution": "Some of these results are doubtful; see the notes after them.", "values": {"net_doping_per_cm3": [1e+18, 1e+19, 1e+20, 1e+21], "seebeck_coefficient_microvolt_per_K": {"300 K": [-446, -257, -118, -23], "600 K": [-406, -371, -197, -48], "900 K": [-288, -332, -240, -72]}, "seebeck_coefficient_with_scattering_by_density_of_states_microvolt_per_K": {"300 K": [-367, -179, -43, -24], "600 K": [-320, -278, -118, -37], "900 K": [-218, -255, -172, -44]}, "seebeck_coefficient_by_axis_microvolt_per_K": {"a": {"300 K": [-413, -222, -73, -1], "600 K": [80, -287, -146, -29], "900 K": [172, 37, -183, -89]}, "c": {"300 K": [-449, -260, -120, -24], "600 K": [-454, -375, -199, -48], "900 K": [-340, -357, -242, -71]}}, "conductivity_over_relaxation_time_1e18_per_ohm_m_s": {"300 K": [0.13, 1.3, 11, 78], "600 K": [0.21, 1.1, 10, 75], "900 K": [1.1, 1.6, 9.2, 69]}, "conductivity_over_relaxation_time_by_axis_1e18_per_ohm_m_s": {"a": {"300 K": [0.013, 0.12, 0.77, 2.5], "600 K": [0.028, 0.078, 0.57, 2.3], "900 K": [0.17, 0.15, 0.46, 2.3]}, "c": {"300 K": [0.36, 3.5, 32, 230], "600 K": [0.57, 3.1, 29, 220], "900 K": [3.0, 4.4, 27, 200]}}, "undoped_seebeck_coefficient_microvolt_per_K": {"300 K": -439, "600 K": -313, "900 K": -280}, "undoped_seebeck_coefficient_with_scattering_by_density_of_states_microvolt_per_K": {"300 K": -422, "600 K": -240, "900 K": -210}, "undoped_seebeck_coefficient_by_axis_microvolt_per_K": {"a": {"300 K": 334, "600 K": 248, "900 K": 185}, "c": {"300 K": -593, "600 K": -402, "900 K": -335}}, "undoped_conductivity_over_relaxation_time_1e18_per_ohm_m_s": {"300 K": 0.0012, "600 K": 0.16, "900 K": 1.1}, "undoped_conductivity_over_relaxation_time_by_axis_1e18_per_ohm_m_s": {"a": {"300 K": 0.00029, "600 K": 0.032, "900 K": 0.17}, "c": {"300 K": 0.003, "600 K": 0.41, "900 K": 2.9}}, "undoped_carriers_of_each_sign_per_cm3": {"300 K": 7000000000000000.0, "600 K": 1.1e+18, "900 K": 9.1e+18}, "fermi_level_above_the_conduction_band_bottom_eV": {"300 K": [-0.07, 0.0, 0.1, 0.33], "600 K": [-0.17, -0.08, 0.06, 0.32], "900 K": [-0.19, -0.15, 0.01, 0.31]}, "conductivity_mass_in_electron_masses": {"300 K": [0.22, 0.23, 0.25, 0.36], "600 K": [0.26, 0.26, 0.28, 0.38], "900 K": [0.29, 0.3, 0.31, 0.41]}, "seebeck_mass_in_electron_masses": {"300 K": [0.69, 0.72, 0.95, 0.78], "600 K": [0.91, 0.93, 1.0, 0.8], "900 K": [0.97, 0.97, 0.99, 0.82]}, "highest_power_factor_over_relaxation_time_1e10_W_per_m_K2_s": {"300 K": 18, "600 K": 44, "900 K": 64}, "doping_at_that_power_factor_per_cm3": {"300 K": 2e+20, "600 K": 2e+20, "900 K": 3e+20}, "seebeck_coefficient_at_that_power_factor_microvolt_per_K": {"300 K": -86, "600 K": -143, "900 K": -165}, "with_a_coefficient_of_at_least_100_microvolt_per_K": {"highest_power_factor_over_relaxation_time_1e10_W_per_m_K2_s": {"300 K": 17}, "doping_at_that_power_factor_per_cm3": {"300 K": 2e+20}, "seebeck_coefficient_at_that_power_factor_microvolt_per_K": {"300 K": -100}}, "gap_of_these_bands_eV": 0.39}, "structure": {"cell": {"a": 8.974, "c": 6.753}, "sites": [["Ba", "3f", 0.2897, 0, 0], ["Ba", "3g", 0.6623, 0, 0.5], ["Sb", "4h", "1/3", "2/3", 0.2134], ["P", "2e", 0, 0, 0.3303]], "relaxed_in": "r²SCAN+rVV10", "starting_structure": "a calculated one from the Open Quantum Materials Database"}, "ground_state": {"method": "r²SCAN+rVV10", "program": "dft", "energy_above_hull_meV_per_atom": 28, "magnetic_order": "none"}, "notes_on_the_results": {"notes": ["The undoped crystal's own electrons and holes change the coefficient by 10 μV/K or more up to 10¹⁸ per cm³ at 600 K and up to 10¹⁹ at 900 K, and the second set's often at heavier doping and lower temperature too. Those values hang on the gap, and on giving electrons and holes the same relaxation time. r²SCAN usually makes a gap too narrow. HSE06 gives these bands a gap of 0.62 eV.", "The bands have a gap of 0.39 eV, against a gap of 0.53 eV without spin–orbit coupling.", "Within 0.3 eV of their bottom, the conduction bands have minima at A (one valley). Valleys with a barrier of under 15 meV between them count as one.", "The values without an axis are for grains of all orientations side by side. It can conduct under 5% as well in the plane of a and b as it does at best, so the coefficient there is of little use, and a few carriers of the other sign can set it.", "The highest power factor is sought among the dopings of 10¹⁷ to 10²¹ per cm³ that give the coefficient the carriers' own sign, and leave the Fermi level within 0.5 eV of the gap. At 300 K its coefficient is under 100 μV/K in size, so the carriers' own conduction of heat would leave a poor thermoelectric."]}, "run_times": {"this_property": ["r²SCAN single point, 2 runs (12 atoms): 12 s (36 k-points) and 23 s (150 k-points) on 4 vCPUs (AMD EPYC).", "r²SCAN single point with band energies (12 atoms, 80 k-points, bands at 35 k-points): 14 s on 16 vCPUs (AMD EPYC).", "r²SCAN single point with band energies (12 atoms, 80 k-points, bands at 6 k-points): 18 s on 4 vCPUs (AMD EPYC).", "r²SCAN+SOC single point with band energies, 4 runs (12 atoms, 80 k-points): from 41 s (bands at 20 k-points) to 1.8 min (bands at 77 k-points) on 16 vCPUs, summing to 4.9 min.", "BoltzTraP2, band interpolation and Boltzmann transport (12 atoms, 22 bands, 219 irreducible k-points): 10 s on 4 vCPUs (Intel Xeon).", "BoltzTraP2, band interpolation and search for valleys (12 atoms, 22 bands, 219 irreducible k-points): 6 s on 4 vCPUs (Intel Xeon).", "Together these used 87 vCPU-minutes."]}}